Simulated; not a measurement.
{"formula": "Li2MnUSe4", "space_group": "P2/m", "property": "magnetic ordering temperature, exchange couplings and magnons", "method": {"name": "r²SCAN fit to collinear orders' energies, with a classical Monte Carlo", "program": "The DFT code and UppASD 6.0.2", "known_error": "On insulators in our tests, it came within a quarter of the measured ordering temperature for 8 of 17, and was mostly too high."}, "notes": ["The couplings are from the energies of collinear orders, with the relaxed crystal held. 29 runs were made, in cells of up to 32 atoms. The k-meshes have 30 to 120 points.", "The Curie–Weiss temperature is much rougher than an ordering temperature, and can have the wrong sign where couplings compete.", "For Cr, Mn, Fe and Ni, r²SCAN's couplings are about 1.2 to 2.2 times too strong (judging by Alaei et al., arXiv:2504.15764). Classical spins order too low, which partly hides that in the temperature.", "The remaining notes are on the crystal's structure and ground state.", "A partly filled 5f shell has several states in r²SCAN, and a calculation can end in one that is up to 0.1 eV per atom above the lowest, with another gap and another ranking of the magnetic orders.", "The ground state's moments on uranium are the spins alone, without the orbital moments that spin–orbit coupling brings. The real moments on uranium, and their order, may be quite different, or they may vanish.", "r²SCAN puts the filled 5f levels of uranium too high and the empty ones too low, so the real gap may be much wider than r²SCAN's.", "r²SCAN can choose the wrong magnetic order, or give one to a crystal that really has none."], "caution": "Some of these results are doubtful; see the notes after them.", "values": {"curie_temperature_K": null}, "structure": {"cell": {"a": 6.764, "b": 4.028, "c": 6.842, "beta": 108.97}, "sites": [["Li", "1a", 0, 0, 0], ["Li", "1e", 0.5, 0.5, 0], ["Mn", "1f", 0, 0.5, 0.5], ["U", "1g", 0.5, 0, 0.5], ["Se", "2m", 0.2375, 0, 0.7392], ["Se", "2n", 0.2424, 0.5, 0.2442]], "relaxed_in": "r²SCAN", "starting_structure": "a calculated one from the Alexandria database"}, "ground_state": {"method": "r²SCAN", "program": "dft", "energy_above_hull_meV_per_atom": 17, "magnetic_order": "ferromagnetic"}, "notes_on_the_results": {"notes": ["The fit is too poor for any of the figures below to be given as a value. Such a misfit comes from couplings of more than two spins, from orbitals that are filled differently in different orders, or from longer couplings than could be fitted.", "They are fitted to E = −Σ J e·e over pairs of unit vectors, so a positive J favours parallel spins. There are 7 couplings, out to 6.8 Å, which take in those of longer bonds. Of the couplings, 6 are too small to tell from none, and taken as none. The fit misses the energies by 4.4 meV per spin, where those energies span 26 meV per spin. The spins are Mn 5.0 and U 2.0 μB, by the orders' net moments. Spin–orbit coupling is left out, and the functional describes the f moments of U badly, so what follows may be far from the truth.", "The chief couplings in meV, each with the first atom's number of such neighbours: Mn–U +3.69 (4 at 3.94 Å).", "All of one atom's couplings add up to: Mn +14.7, U +14.7 meV.", "In the model this order is stable against every small turn, so no spiral, canting or other order lies lower.", "In a classical Monte Carlo (UppASD) it orders at 24 K, against 57 K in mean field. In one direction its order has next to no stiffness, since its layers or chains are hardly coupled or since couplings cancel, and a lone layer or chain of such spins never quite orders. So the Monte Carlo's figure is only an estimate: the temperature at which the order spreads across the finite sample that was simulated, or across one of its layers. Whether and where the real crystal orders would depend on its anisotropy and on quantum fluctuations, which are left out. The Curie–Weiss temperature is +39 K for these classical spins.", "Magnons, by UppASD's linear spin-wave theory without anisotropy: their band is 21 meV wide, and some spins twist almost freely, at least in one direction, so no stiffness is given for the long waves.", "With the same couplings, quantum spins that all had one S would have mean-field and Curie–Weiss temperatures (S + 1)/S times as large as these classical ones. But the model's moments differ in size, and if the real spins do too, no such factor holds."]}, "run_times": {"this_property": ["r²SCAN single point, 27 runs (spin-polarised): from 16 s to 1.8 min (both of those: 16 atoms, 60 k-points) on 16 vCPUs, summing to 19 min.", "r²SCAN single point, 2 runs (8 atoms, 120 k-points, spin-polarised): 85 to 92 s each on 4 vCPUs (Intel Xeon).", "UppASD, classical Heisenberg Monte Carlo temperature scan with the model's ground state and spin waves (2 spins and 4 couplings per cell, supercells of some thousands of spins): 23 s on 16 vCPUs (AMD EPYC).", "Together these used 5.4 vCPU-hours."]}}